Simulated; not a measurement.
{"formula": "Ca3Ru", "space_group": "Cmcm", "property": "optical response and colour of a metal", "method": {"name": "r²SCAN+rVV10", "program": "dft", "known_error": "In our tests on 21 metals, its reflectance near 633 nm missed the measured one by 4 percentage points in the median, but by 19 to 28 in copper, TiN and AuAl₂, and in an earlier test by 38 in VN."}, "notes": ["The spectrum is that of independent particles, without local fields or spin–orbit coupling. The free electrons' damping isn't calculated, but taken as 0.1 eV. The transitions between bands are smeared by 0.1 eV, and their lifetimes, which would smooth peaks and dips, are left out.", "A reflectance is a flat surface's at normal incidence, and the colour is that of its mirror reflection in daylight. They and ε are means over polarisations. The film is free-standing and has that mean ε, and the sunlight is AM1.5G. The sphere is far smaller than the wavelength, and a value for a range is a mean over photon energy.", "Local fields would change ε most for light polarised perpendicular to its layers.", "The lowest plasmon is taken as the first energy at which ε₁ rises through zero with an ε₂ under 2, or under 5 if that zero is sharp. The strongest peak of energy loss can lie far higher. Over 8 eV ε₁ often grazes zero, so the plasmon can be many eV wide, and another zero could have counted. Its energy hasn't been tested against measurement."], "structure": {"cell": {"a": 3.809, "b": 13.126, "c": 9.322}, "sites": [["Ca", "4c", 0, 0.0752, 0.25], ["Ca", "8f", 0, 0.3463, 0.0655], ["Ru", "4c", 0, 0.736, 0.25]], "relaxed_in": "r²SCAN+rVV10", "starting_structure": "a calculated one from the Alexandria database"}, "values": {"unscreened_plasma_energy_of_free_electrons_eV": 3.17, "least_unscreened_plasma_energy_over_polarisations_eV": 2.6, "polarisation_of_plasmon_and_onset": "along a", "lowest_plasmon_eV": 9.55, "interband_onset_eV": null, "reflectance_percent": {"450 nm": 53, "550 nm": 57, "633 nm": 60, "650 nm": 61}, "permittivity_at_633_nm": {"ε1": -6.5, "ε2": 15}, "interband_ε2": {"0.5 eV": 36, "0.75 eV": 32, "1 eV": 23, "1.25 eV": 24, "1.5 eV": 23, "2 eV": 15, "3 eV": 6.8, "5 eV": 2.6}, "plasmonic_quality_−ε1/ε2_at_633_nm": 0.43, "colour_CIELAB": {"L*": 81, "a*": 1, "b*": 4, "C*": 4}, "sunlight_absorbed_by_an_opaque_piece_percent": 42, "daylight_through_a_10_nm_film_percent": 34, "width_of_hyperbolic_range_eV": 0.0, "absorption_of_a_small_sphere_in_water_um2_per_um3": {"400 to 700 nm": 29, "700 to 1350 nm": 5.8}, "mean_interband_ε2_from_800_to_2500_nm": 27}, "ground_state": {"method": "r²SCAN+rVV10", "program": "dft", "energy_above_hull_meV_per_atom": 149, "magnetic_order": "none"}, "notes_on_the_results": {"notes": ["The free electrons' plasma energy is 3.17 eV (3.8 along a, 3.0 along b and 2.6 along c). The plasmon is given for light polarised along a, where the crystal conducts best. That polarisation's ε₁ first rises through zero at 0.96 eV, but with an ε₂ of 23 that is too damped to count as a plasmon. The lowest zero that is sharp, or has little loss, is the plasmon at 9.55 eV.", "For light polarised along a, the ε₂ of the transitions between bands is already over 1 at 0.3 eV, the lowest energy that is looked at, so no onset is given. A clear window, in which it stays under 1 just above the plasmon, is looked for only where the plasmon lies under 5 eV.", "Between 0.5 and 5 eV, a small sphere of it in water absorbs with its most prominent peak at 4.54 eV, where its cross-section for each volume is 135 μm² per μm³ and ε is −2.3 + 2.5i for the polarisation that absorbs most. The sphere's plasmon needs ε₁ near −3.5 and a small ε₂.", "From 0.78 eV to 1.65 eV, ε₁ is negative for one polarisation and positive for another, and that is the widest of several such stretches. But to count as hyperbolic it has to be larger in size than ε₂ in both, and no such range is 0.05 eV wide. Within that stretch it comes nearest at 1.00 eV, where ε is 1.3 + 23i along a, −14 + 31i along b and 9.3 + 20i along c."]}, "run_times": {"this_property": ["r²SCAN+rVV10 single point with independent-particle optics (8 atoms, 288 k-points, 144-point k-mesh for the optics, 152 bands, k·p interpolation between the k-points): 3.2 min on 4 vCPUs (Intel Xeon)."]}}